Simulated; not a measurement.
{"formula": "La2IrIn8", "space_group": "P4/mmm", "property": "electron–phonon coupling and superconductivity", "method": {"name": "Harmonic phonons and their coupling to the electrons by linear response in PBEsol, with spin–orbit coupling, and then the isotropic Eliashberg equations, with an assumed μ* of 0.13, the conventional value (arXiv:cond-mat/9604124), which we take at the phonons' root mean square energy", "program": "dft", "known_error": "In our tests on 11 heavy superconductors it gave 0.4 to 3.4 times the measured transition temperatures, and typically 0.8 times."}, "notes": ["The mesh of phonons stands for a supercell 12 Å wide. The electrons' smearing of 0.4 eV, with which the phonons were calculated, can hide a weak charge-density wave. For the sums over the Fermi surface, the phonons and their coupling were interpolated onto a much denser mesh.", "A transition temperature of zero means that none was found down to 0.1 K.", "It's in PBEsol since we don't run r²SCAN's linear response with spin–orbit coupling."], "caution": "Some of these results are doubtful; see the notes after them.", "structure": {"cell": {"a": 4.728, "c": 12.422}, "sites": [["La", "2g", 0, 0, 0.3045], ["Ir", "1a", 0, 0, 0], ["In", "2e", 0, 0.5, 0.5], ["In", "2h", 0.5, 0.5, 0.3053], ["In", "4i", 0, 0.5, 0.1181]], "relaxed_in": "r²SCAN", "starting_structure": "a measured one from the Crystallography Open Database"}, "values": {"electron_phonon_coupling_lambda": 0.37, "lambda_by_the_element_that_moves": {"La": 0.06, "Ir": 0.03, "In": 0.27}, "three_lowest_branches_share_of_lambda_percent": 16, "most_strongly_coupled_share_of_the_zone_that_gives_half_of_lambda_percent": 47, "superconducting_temperature_K": 0.0, "superconducting_temperature_at_other_mu_star_K": {"0.10": 0.26, "0.16": 0}, "superconducting_temperature_anisotropic_K": 0.0, "sommerfeld_coefficient_with_phonon_enhancement_mJ_per_K2_per_mol_of_formula_units": 15, "states_of_both_spins_at_fermi_level_per_eV_per_atom": 0.42, "plasma_energy_eV": 4.3, "root_mean_square_fermi_speed_1e6_m_per_s": 0.64, "coupling_weighted_logarithmic_mean_phonon_energy_meV": 10, "coupling_weighted_root_mean_square_phonon_energy_meV": 12, "lambda_times_mean_square_phonon_energy_meV2": 52, "phonon_energy_below_which_half_of_lambda_lies_meV": 10, "highest_phonon_energy_meV": 22}, "ground_state": {"method": "r²SCAN", "program": "dft", "energy_above_hull_meV_per_atom": 2, "magnetic_order": "none"}, "notes_on_the_results": {"notes": ["The values aren't for the structure given, but for the one to which it relaxes again in PBEsol without spin–orbit coupling, where its volume is 3.2% smaller.", "With an eighth of the points on the mesh for the Fermi surface, λ comes out within 1%. The full mesh's density of states is within 3% of the converged one. The phonons' own mesh wasn't refined. The phonons were calculated directly at none of the wavevectors that would double the primitive cell, so an instability there could be missed."]}, "run_times": {"this_property": ["PBEsol single point, 2 runs (11 atoms): 8 s (32 k-points) and 16 s (324 k-points) on 4 vCPUs (AMD EPYC).", "PBEsol relaxation (11 atoms, 128 k-points, 5 steps): 19 s on 4 vCPUs (AMD EPYC).", "PBEsol+SOC DFPT electron–phonon coupling with its ground state, Boltzmann resistivity and Eliashberg equations (11 atoms, 243 k-points, 9-point q-mesh, 4,608-point fine k- and q-mesh): 82 min on 60 vCPUs (Intel Xeon).", "Together these used 82 vCPU-hours."]}}